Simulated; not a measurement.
{"formula": "La2RhGa4Sn2", "space_group": "I4/mmm", "property": "plasma frequency and Fermi velocity", "method": {"name": "r²SCAN", "program": "The DFT code and BoltzTraP2 26.3.1", "known_error": "In our tests on 28 metals, its plasma frequencies missed the measured ones by 13% in the median and were mostly too high, most of all in the magnets Fe and FeSn, at 1.7 and 2.6 times the measured."}, "notes": ["BoltzTraP2 interpolated the bands from 641 irreducible k-points. The sums over the Fermi surface are at 300 K, without spin–orbit coupling. The plasma frequency is Drude's, unscreened. All electrons are taken to have one mean free path λ, which isn't calculated. Correlations that make electrons heavier are left out."], "structure": {"cell": {"a": 6.529, "c": 9.263}, "sites": [["La", "4d", 0, 0.5, 0.25], ["Rh", "2a", 0, 0, 0], ["Ga", "8h", 0.2755, 0.2755, 0], ["Sn", "4e", 0, 0, 0.2869]], "relaxed_in": "r²SCAN", "starting_structure": "a calculated one from the Alexandria database"}, "values": {"plasma_frequency_eV": 4.0, "rms_fermi_velocity_1e5_m_per_s": 5.75, "resistivity_times_mean_free_path_1e-16_ohm_m2": 18.5, "lowest_plasma_frequency_eV": 3.77, "highest_plasma_frequency_eV": 4.1, "resistivity_times_mean_free_path_along_best_axis_1e-16_ohm_m2": 17.6, "resistivity_times_mean_free_path_along_worst_axis_1e-16_ohm_m2": 20.5}, "ground_state": {"method": "r²SCAN", "program": "dft", "energy_above_hull_meV_per_atom": 79, "magnetic_order": "none"}, "notes_on_the_results": {"notes": ["The plasma frequency is 4.10 eV in the ab plane and 3.77 along c, with a root mean square of 4.00. On their own k-mesh, these sums have 0.40 states per eV and atom at the Fermi level.", "The resistivity times λ is 17.6 × 10⁻¹⁶ Ω m² in the ab plane and 20.5 along c, with a harmonic mean of 18.5."]}, "run_times": {"this_property": ["r²SCAN single point with band energies, 2 runs (9 atoms, 6×6×6 k-mesh): 7 s (bands at 40 k-points) and 12 s (bands at 102 k-points) on 4 vCPUs (AMD EPYC).", "r²SCAN single point with band energies, 5 runs (9 atoms, 6×6×6 k-mesh): from 14 s (bands at 244 k-points) to 31 s (bands at 320 k-points) on 16 vCPUs, summing to 1.7 min.", "BoltzTraP2, band interpolation and Boltzmann transport, 4 runs (9 atoms): from 3 s (3 bands, 40 irreducible k-points) to 7 s (4 bands, 641 irreducible k-points) on 4 vCPUs (AMD EPYC), summing to 20 s.", "Together these used 30 vCPU-minutes."]}}